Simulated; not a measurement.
{"material": "amorphous SiO₂/largely crystalline HfO₂ with an oxide layer of Y, at 3.6×10¹⁴ cations/cm²", "family": "thinner and thicker dipole layers between amorphous silica and largely crystalline hafnia", "design": {"dopant": "Y", "codopant": null, "share": 50, "cations": 4}, "added_cations_1e14_per_cm2": {"Y": 3.63}, "method": "Learned potentials made this structure. NEP89 quenched the two films, and PET-MAD relaxed them, and then, with every mass set to 25 u, melted the middle of the stack at 5000 K, held it at 3200 K for 4.5 ps, cooled it to 1400 K in 9 ps and then to 100 K, and relaxed it. r²SCAN at 500 eV (PAW, Γ point, dipole correction) then relaxed it for up to 12 steps, towards 0.12 eV/Å. Atoms tagged 0 stayed where the potentials put them, and those tagged 2 moved as one body. The undoped stacks' and crystalline oxides' values were calculated beforehand in the DFT code, with the same PAW files. A threshold shift is the vacuum step of a blank, which is the same stack with a layer of HfO₂, less this stack's. The blank's layer has as many cations as this one. What HSE06 adds to the blank is taken from a blank with eight. No cell was tested for whether bonds still join the silica to the hafnia.", "check_against_measurements": "At this dose the method failed its check. With La, Al and Y, mean shifts from the blank were 0.165 V off, where predicting no shift gives 0.166, though the three came out in the measured order. From the stack with no layer, which wasn't the check's zero, they were 0.05 V off. The measured values were interpolated or scaled from other doses, and the other elements and quantities are unchecked at this one. Measured with Y alone, in other stacks: −0.14 V for 0.1 nm of its oxide, and −0.22 V for 0.7 nm (Zheng et al., IEEE Transactions on Electron Devices, 2022).", "limits": "There is no silicon channel, gate metal or fixed charge, and the layer was put at the interface by hand. The potentials have no explicit long-range electrostatics. PET-MAD's energies favour large dipoles more than r²SCAN's do, so it probably exaggerates differences between layers. The slab's free faces can set its gap. The melt's height is fixed by an assumed volume for each oxide, which the added thickness mostly repeats.", "note": "This is one small glass. Its step scatters from glass to glass by 0.6 to 1.2 V, depending on the layer, so only the mean of many is a prediction. A state's shares are as the DFT code divides it among the atoms, and another division would give other shares.", "zero_of_the_shifts": "The blank only adds HfO₂ to HfO₂, which should shift nothing, yet its vacuum step lies 0.21 ± 0.05 V from that of the stack with no layer, for an unknown cause. So the zero of these shifts is unsure by about that much, and those from the blank were mostly more negative than the measured ones. This layer's mean shift is negative from the blank and positive from the stack with no layer, so the calculation doesn't show which way it moves a threshold.", "threshold_shift_of_all_cells_V": {"mean": -0.165, "standard_error": 0.071, "cells": 128, "mean_from_the_stack_with_no_layer": 0.048}, "r2SCAN": {"vacuum_step_hafnia_less_silica_eV": -1.752, "slab_gap_eV": 3.994, "highest_filled_state_shares": {"Si": 0.03, "O": 0.95, "Hf": 0.01, "Y": 0.01}, "lowest_empty_state_shares": {"Si": 0.0, "O": 0.4, "Hf": 0.6, "Y": 0.0}, "threshold_shift_V": 0.06, "largest_force_left_eV_per_angstrom": 0.118, "dopants": {"Y": {"effective_coordination_number": 4.58, "oxygen_bond_angstrom": 2.209, "share_of_its_oxygens_on_Si": 0.39, "share_of_its_oxygens_on_Hf": 0.78}}, "Si_O_Si_bridges": 40, "oxygens_on_one_Si": 17, "O_O_bonds": 0}, "structure_from_the_learned_potentials": {"cell_angstrom": [10.5, 10.5, 28.0], "elements": "Si Si O O O Si O Si Si O O Si O O Si O O O O O O Si O O Si Si Si Si O O O Si O O O O Si O Si O O O O O Si O O O Si O O Si O Si O O Si O O O Si O Si O O O O O Si O Si O Hf O Hf O O O O O O O O O Hf Hf Hf Hf O O O O O O O Hf Hf Hf O O O O O Hf Hf O O O O Hf O Hf O O O Hf O Hf Hf O Hf O O Hf O O O O Hf Hf Hf O Hf O O O O O Hf O Hf O O O O Y Y Y O O Y O O O", "tags": "1101001110111000010010110100001001100010000000110111110001011111001110111111111111212121212221121122212222212222121221221212122121211121211112221111111111", "positions_angstrom": [[9.476, 5.89, 12.591], [5.688, 7.496, 9.553], [6.332, 1.3, 5.25], [1.822, 5.138, 15.088], [5.314, 8.679, 8.457], [4.929, 1.329, 6.103], [7.289, 0.868, 13.037], [8.205, 3.861, 10.724], [0.204, 10.397, 11.794], [9.841, 3.925, 6.977], [6.992, 3.165, 11.591], [7.795, 2.002, 15.531], [9.565, 3.032, 11.09], [1.359, 10.039, 5.496], [8.41, 9.022, 7.444], [3.289, 8.158, 5.676], [5.456, 6.79, 6.473], [8.456, 5.3, 11.438], [3.045, 9.826, 7.689], [9.927, 9.384, 7.015], [4.535, 6.48, 10.029], [8.284, 3.799, 7.438], [0.743, 0.903, 10.644], [2.36, 0.211, 14.251], [10.483, 0.13, 6.141], [1.841, 6.0, 11.737], [7.74, 1.018, 6.024], [6.879, 6.454, 7.167], [4.402, 2.863, 6.183], [0.426, 1.409, 7.011], [8.967, 1.14, 9.488], [3.821, 6.833, 6.456], [3.861, 0.31, 5.413], [9.381, 1.876, 15.535], [5.016, 2.296, 13.28], [8.003, 7.577, 6.839], [0.567, 2.962, 7.403], [3.082, 6.84, 7.934], [10.246, 2.02, 10.046], [7.867, 2.301, 7.01], [8.279, 9.181, 9.036], [9.19, 0.723, 5.27], [6.716, 6.516, 8.787], [3.444, 5.372, 5.829], [4.472, 10.071, 8.462], [1.948, 3.514, 6.828], [9.203, 9.744, 11.363], [7.232, 3.039, 14.39], [2.856, 9.693, 6.059], [8.573, 6.952, 13.436], [6.747, 0.167, 10.653], [3.392, 5.792, 9.133], [6.038, 8.3, 10.912], [6.6, 2.317, 12.976], [8.104, 3.951, 9.03], [0.556, 2.949, 9.021], [3.469, 4.04, 6.779], [1.925, 4.574, 12.525], [7.447, 10.14, 6.806], [2.758, 8.196, 15.139], [2.473, 3.695, 17.68], [4.282, 10.339, 10.044], [1.127, 4.252, 13.911], [2.792, 7.085, 12.472], [3.98, 4.497, 8.284], [5.157, 0.792, 7.637], [2.17, 5.628, 10.166], [1.287, 9.287, 12.105], [5.407, 9.822, 11.121], [7.414, 4.981, 6.742], [8.251, 10.34, 10.144], [6.452, 8.438, 14.792], [7.612, 7.064, 18.574], [9.734, 9.638, 14.974], [7.741, 1.249, 18.694], [1.417, 4.846, 18.281], [7.606, 8.545, 17.207], [3.573, 5.139, 17.361], [9.518, 0.354, 18.418], [4.134, 10.468, 16.59], [7.476, 5.721, 16.866], [1.455, 2.704, 14.302], [2.428, 9.606, 22.742], [4.919, 5.735, 14.62], [2.426, 2.922, 21.216], [0.442, 0.867, 14.853], [5.925, 8.171, 21.222], [0.914, 1.268, 18.459], [4.176, 6.768, 20.736], [6.049, 0.206, 18.291], [9.427, 9.603, 22.747], [7.676, 9.29, 20.929], [2.425, 1.546, 22.689], [5.854, 7.974, 19.144], [9.431, 7.994, 19.087], [4.178, 0.257, 22.314], [3.372, 6.263, 15.554], [7.59, 4.194, 18.338], [2.426, 6.797, 22.692], [0.676, 9.29, 20.926], [0.679, 6.769, 20.735], [0.888, 7.687, 17.136], [0.676, 4.04, 20.924], [5.926, 2.923, 21.216], [7.677, 0.256, 22.315], [2.424, 4.355, 22.743], [7.674, 6.77, 20.736], [10.065, 4.735, 13.645], [4.175, 1.519, 20.732], [7.677, 5.506, 22.315], [0.679, 1.518, 20.731], [9.426, 2.922, 21.216], [9.12, 5.515, 18.738], [5.928, 4.351, 22.746], [3.752, 2.675, 16.942], [4.176, 5.506, 22.317], [7.678, 1.518, 20.732], [5.968, 9.479, 16.443], [0.677, 5.506, 22.314], [9.427, 6.793, 22.689], [2.885, 8.976, 13.231], [4.177, 4.04, 20.928], [1.061, 10.437, 16.788], [9.426, 8.172, 21.22], [2.595, 7.772, 18.997], [4.179, 9.293, 20.925], [9.426, 1.542, 22.685], [7.086, 0.501, 15.675], [2.427, 8.173, 21.219], [4.314, 1.35, 18.421], [0.677, 0.257, 22.312], [4.38, 7.723, 16.991], [2.599, 9.024, 17.216], [10.232, 0.775, 13.034], [5.926, 9.6, 22.75], [6.125, 5.451, 18.962], [9.427, 4.353, 22.743], [6.066, 2.697, 19.115], [4.408, 6.552, 18.692], [7.438, 2.619, 17.019], [0.458, 6.448, 18.687], [5.927, 1.54, 22.684], [7.677, 4.04, 20.926], [5.924, 6.792, 22.691], [2.639, 2.76, 19.109], [3.582, 1.908, 14.764], [9.732, 9.124, 17.04], [8.103, 9.503, 13.614], [1.244, 2.646, 17.1], [2.636, 0.138, 18.698], [6.949, 6.273, 14.843], [0.279, 6.496, 11.831], [4.63, 9.758, 12.529], [9.049, 2.85, 19.099]]}, "structure_after_r2SCAN": {"cell_angstrom": [10.5, 10.5, 28.0], "elements": "Si Si O O O Si O Si Si O O Si O O Si O O O O O O Si O O Si Si Si Si O O O Si O O O O Si O Si O O O O O Si O O O Si O O Si O Si O O Si O O O Si O Si O O O O O Si O Si O Hf O Hf O O O O O O O O O Hf Hf Hf Hf O O O O O O O Hf Hf Hf O O O O O Hf Hf O O O O Hf O Hf O O O Hf O Hf Hf O Hf O O Hf O O O O Hf Hf Hf O Hf O O O O O Hf O Hf O O O O Y Y Y O O Y O O O", "tags": "1101001110111000010010110100001001100010000000110111110001011111001110111111111111212121212221121122212222212222121221221212122121211121211112221111111111", "positions_angstrom": [[9.668, 6.016, 12.55], [5.704, 7.506, 9.55], [6.332, 1.3, 5.25], [2.079, 5.345, 15.09], [5.314, 8.679, 8.457], [4.929, 1.329, 6.103], [7.527, 1.128, 13.021], [8.305, 3.947, 10.705], [0.341, 10.423, 11.708], [9.841, 3.925, 6.977], [7.049, 3.377, 11.583], [8.053, 2.292, 15.467], [9.583, 3.004, 11.091], [1.359, 10.039, 5.496], [8.41, 9.022, 7.444], [3.289, 8.158, 5.676], [5.456, 6.79, 6.473], [8.705, 5.374, 11.379], [3.045, 9.826, 7.689], [9.927, 9.384, 7.015], [4.563, 6.487, 10.027], [8.284, 3.799, 7.438], [0.83, 0.916, 10.542], [2.541, 0.389, 14.132], [10.483, 0.13, 6.141], [2.013, 6.137, 11.723], [7.74, 1.018, 6.024], [6.879, 6.454, 7.167], [4.402, 2.863, 6.183], [0.426, 1.409, 7.011], [9.017, 1.133, 9.441], [3.821, 6.833, 6.456], [3.861, 0.31, 5.413], [9.633, 2.13, 15.406], [5.198, 2.45, 13.324], [8.003, 7.577, 6.839], [0.567, 2.962, 7.403], [3.082, 6.84, 7.934], [10.269, 2.016, 10.031], [7.867, 2.301, 7.01], [8.279, 9.181, 9.036], [9.19, 0.723, 5.27], [6.716, 6.516, 8.787], [3.444, 5.372, 5.829], [4.472, 10.071, 8.462], [1.948, 3.514, 6.828], [9.333, 9.767, 11.317], [7.426, 3.312, 14.348], [2.856, 9.693, 6.059], [8.755, 7.1, 13.348], [6.867, 0.183, 10.714], [3.426, 5.802, 9.124], [6.081, 8.319, 10.891], [6.765, 2.533, 12.979], [8.104, 3.951, 9.03], [0.556, 2.949, 9.021], [3.469, 4.04, 6.779], [2.14, 4.74, 12.546], [7.447, 10.14, 6.806], [3.013, 8.436, 15.098], [2.811, 4.059, 17.644], [4.362, 10.366, 10.052], [1.35, 4.444, 13.935], [2.987, 7.234, 12.408], [3.98, 4.497, 8.284], [5.157, 0.792, 7.637], [2.212, 5.676, 10.161], [1.439, 9.356, 12.062], [5.512, 9.856, 11.106], [7.414, 4.981, 6.742], [8.334, 10.344, 10.127], [6.746, 8.706, 14.801], [7.938, 7.418, 18.518], [9.966, 9.833, 14.936], [8.04, 1.598, 18.634], [1.804, 5.243, 18.285], [7.922, 8.924, 17.203], [3.926, 5.444, 17.317], [9.827, 0.72, 18.37], [4.414, 10.787, 16.488], [7.787, 6.081, 16.81], [1.664, 2.89, 14.308], [2.767, 9.978, 22.685], [5.137, 6.022, 14.567], [2.764, 3.294, 21.159], [0.653, 1.053, 14.707], [6.264, 8.543, 21.165], [1.206, 1.646, 18.383], [4.515, 7.139, 20.679], [6.331, 0.558, 18.261], [9.766, 9.974, 22.69], [8.014, 9.661, 20.872], [2.764, 1.918, 22.632], [6.171, 8.33, 19.08], [9.76, 8.351, 19.043], [4.517, 0.628, 22.257], [3.612, 6.524, 15.521], [7.918, 4.548, 18.262], [2.765, 7.168, 22.635], [1.015, 9.661, 20.869], [1.018, 7.14, 20.678], [1.205, 8.044, 17.103], [1.015, 4.411, 20.867], [6.265, 3.294, 21.16], [8.016, 0.627, 22.258], [2.762, 4.726, 22.686], [8.013, 7.141, 20.679], [10.286, 4.911, 13.648], [4.514, 1.89, 20.676], [8.015, 5.878, 22.258], [1.017, 1.889, 20.674], [9.765, 3.294, 21.159], [9.454, 5.872, 18.667], [6.266, 4.722, 22.688], [4.052, 2.984, 16.902], [4.514, 5.878, 22.26], [8.016, 1.89, 20.675], [6.252, 9.774, 16.424], [1.016, 5.877, 22.257], [9.765, 7.164, 22.632], [3.055, 9.121, 13.183], [4.515, 4.412, 20.871], [1.35, 10.804, 16.703], [9.765, 8.544, 21.163], [2.933, 8.149, 18.952], [4.518, 9.664, 20.868], [9.765, 1.914, 22.628], [7.332, 0.816, 15.67], [2.766, 8.544, 21.162], [4.621, 1.707, 18.399], [1.016, 0.628, 22.255], [4.674, 8.052, 16.94], [2.896, 9.362, 17.16], [10.374, 0.845, 12.926], [6.264, 9.972, 22.694], [6.455, 5.812, 18.905], [9.766, 4.724, 22.686], [6.402, 3.059, 19.059], [4.731, 6.904, 18.645], [7.781, 2.957, 16.958], [0.778, 6.803, 18.645], [6.266, 1.912, 22.627], [8.016, 4.412, 20.869], [6.262, 7.163, 22.634], [2.989, 3.131, 19.07], [3.805, 2.026, 14.802], [10.035, 9.473, 17.013], [8.329, 9.755, 13.565], [1.541, 3.067, 17.094], [2.93, 0.508, 18.622], [7.175, 6.527, 14.779], [0.467, 6.656, 11.829], [4.818, 9.862, 12.549], [9.373, 3.203, 19.041]]}, "run_times": ["melt and quench of 2 cells with the learned potential PET-MAD, 64 runs (154 atoms): 2,004 to 4,438 s each on 4 vCPUs (AMD EPYC, Intel Xeon).", "r²SCAN relaxation, 128 runs (154 atoms): 98 to 738 s each on 16 vCPUs (AMD EPYC, Intel Xeon).", "HSE06 single point, 4 runs (154 atoms): 364 to 607 s each on 16 vCPUs (AMD EPYC)."]}